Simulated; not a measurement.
{"material": "amorphous Ti₀.₉Zr₀.₁O₂ on 4H-SiC", "family": "amorphous insulators on GaN and silicon carbide", "design": {"channel": "4H-SiC", "host": "Ti", "guest": "Zr", "share": 0.1, "nitrogen": 0}, "what": "one cell of amorphous Ti₀.₉Zr₀.₁O₂", "formula": "Ti31Zr3O68", "method": "Quenched from the melt with the learned potential PET-MAD, which also gave the vibrations, and relaxed with its cell in r²SCAN (our DFT code). The gap with vibrations is from one snapshot, so its difference from the gap at rest is noisy. A gap is at Γ. It passes over one filled level for every 20 anions, and up to as many empty ones that are spread over fewer than ten atoms. The number of empty levels that are passed over is 0 in r²SCAN, 0 in HSE06, and in dielectric-dependent PBE0 0 at rest and 1 in the snapshot. So those four gaps may not all end on the same level. With no empty level passed over in each, and the same filled ones, the gaps would be 3.16, 4.35, 4.75 and 4.37 eV. Our DFT code is version 0.2.0, and VASP is version 6.6.1, in our patched build r10. PET-MAD gives forces in two ways, as the gradient of its energy and by a quicker direct prediction, which needn't agree with it. This cell was quenched with the gradient, and the glasses in the method's own check against measurements with the direct forces. The optical permittivity is from r²SCAN in VASP.", "check_against_measurements": {"summary": "Barriers for holes were compared with 18 photoemission values from three groups, mostly of simple oxides on GaN. A change of insulator within one group's values was 0.63 eV off, against 1.03 eV for predicting no change, but among the metal oxides alone it was hardly better than predicting no change. Barriers for electrons failed the same check (1.6 eV off, no better than no change), and oxynitrides, the interface's own dipole and the other properties are unchecked.", "properties": {"barrier for holes": {"bar": "missed, with an error in a change of 0.63 eV, where 0.5 was allowed and predicting no change gives 1.03", "least_change_taken_as_resolved": "0.65 eV"}}, "failed": {"barrier for electrons": "an error in a change of 1.63 eV, against a bar of 0.50 and 1.60 for predicting no change"}}, "known_limit": "Against 12 measured cases on GaN and SiC, ten of this method's conduction edges were within about 0.8 eV, as often high as low. MgO's was about 3 eV too low, and that of an oxide of Al and Ti 1.5 eV too high. So a change in the barrier for electrons between insulators was no better than predicting none.", "caveats": ["By our own rule, a cell is partly crystallised if its cations' strongest Bragg peak is over half a perfect crystal's. Glassy ones have 0.15 to 0.4 of it, and some lie between.", "The hybrid's gaps of these glasses can miss those of real films by about 2 eV either way. Silica's is 9.9 eV against a measured 8.9 (Afanas'ev and Stesmans, 2000), and MgO's barriers on GaN are 2.3 eV for holes and 0.1 for electrons, against a measured 1.2 and 2.8 (Supardan and colleagues, 2019)."], "quench_ps": 14.4, "partly_crystallised": false, "density_g_cm3": 3.606, "optical_permittivity_zz": 4.727, "gap_ev": {"r2scan": 3.163, "hse06": 4.353, "dielectric_dependent_pbe0": 4.755, "dielectric_dependent_pbe0_with_vibrations": 4.604}, "cations": {"Ti": {"anions_around": 5.581, "median_bond_angstrom": 1.936}, "Zr": {"anions_around": 6.333, "median_bond_angstrom": 2.117}}, "largest_force_left_ev_angstrom": 0.028, "structure_from_learned_potential": {"lattice_angstrom": [[10.966, 0.0, 0.0], [0.0, 10.966, 0.0], [0.0, 0.0, 10.966]], "sites_fractional": [["Ti", 0.1299, 0.9114, 0.5252], ["O", 0.1864, 0.8895, 0.8202], ["Ti", 0.7674, 0.2671, 0.1348], ["O", 0.3458, 0.6288, 0.5623], ["Ti", 0.7229, 0.0541, 0.7689], ["O", 0.0908, 0.2063, 0.7207], ["O", 0.291, 0.9151, 0.5877], ["Ti", 0.2292, 0.6111, 0.7003], ["O", 0.409, 0.5689, 0.9821], ["O", 0.2066, 0.7139, 0.1507], ["O", 0.8542, 0.6614, 0.7252], ["Ti", 0.3579, 0.407, 0.9491], ["O", 0.9089, 0.7523, 0.9449], ["O", 0.1316, 0.2685, 0.1538], ["O", 0.5782, 0.2446, 0.5997], ["Ti", 0.838, 0.4806, 0.3481], ["Ti", 0.3449, 0.9105, 0.7734], ["Ti", 0.9565, 0.668, 0.5919], ["Ti", 0.1914, 0.3449, 0.7299], ["Ti", 0.4791, 0.7057, 0.9075], ["O", 0.8269, 0.1888, 0.7421], ["O", 0.9355, 0.5246, 0.4968], ["O", 0.1639, 0.5758, 0.3969], ["O", 0.431, 0.4759, 0.2475], ["O", 0.8606, 0.7684, 0.507], ["O", 0.0732, 0.2605, 0.4702], ["O", 0.3175, 0.2854, 0.6374], ["O", 0.0351, 0.5444, 0.0215], ["O", 0.4189, 0.8686, 0.9261], ["Ti", 0.8498, 0.7951, 0.2952], ["O", 0.5143, 0.8321, 0.4909], ["Zr", 0.8378, 0.3462, 0.8594], ["Ti", 0.7654, 0.8405, 0.9882], ["Ti", 0.2168, 0.0857, 0.0998], ["O", 0.0154, 0.8188, 0.3029], ["O", 0.3083, 0.0726, 0.7843], ["O", 0.8253, 0.8423, 0.1434], ["Ti", 0.331, 0.5488, 0.4099], ["Ti", 0.9585, 0.6138, 0.8862], ["O", 0.3405, 0.7159, 0.7739], ["Ti", 0.1581, 0.858, 0.2301], ["O", 0.428, 0.0861, 0.0539], ["O", 0.5833, 0.1, 0.8438], ["Ti", 0.3429, 0.6273, 0.1509], ["O", 0.0949, 0.0316, 0.2043], ["O", 0.832, 0.2458, 0.5083], ["O", 0.8607, 0.1739, 0.2339], ["O", 0.4704, 0.9716, 0.2663], ["Ti", 0.6974, 0.8413, 0.5246], ["Ti", 0.4862, 0.7138, 0.6381], ["O", 0.254, 0.3784, 0.3685], ["O", 0.7286, 0.9727, 0.622], ["O", 0.8228, 0.6268, 0.2873], ["O", 0.2837, 0.4869, 0.7918], ["O", 0.7177, 0.3977, 0.231], ["Ti", 0.0886, 0.4384, 0.4433], ["O", 0.6221, 0.1752, 0.14], ["O", 0.0498, 0.9897, 0.659], ["O", 0.2123, 0.3197, 0.9137], ["Ti", 0.5403, 0.2054, 0.966], ["Ti", 0.3956, 0.9388, 0.4402], ["O", 0.7222, 0.8797, 0.3684], ["O", 0.3089, 0.1673, 0.2399], ["O", 0.6539, 0.6881, 0.6091], ["O", 0.6952, 0.4481, 0.4498], ["O", 0.6222, 0.9196, 0.0546], ["O", 0.1437, 0.459, 0.6115], ["O", 0.6562, 0.7211, 0.9083], ["Ti", 0.4324, 0.2601, 0.5245], ["O", 0.3728, 0.6742, 0.3151], ["Ti", 0.146, 0.0491, 0.8069], ["Ti", 0.7036, 0.6001, 0.7749], ["O", 0.272, 0.9311, 0.1139], ["Ti", 0.4679, 0.9076, 0.0878], ["O", 0.0749, 0.6434, 0.7569], ["Ti", 0.4747, 0.1308, 0.2216], ["O", 0.4171, 0.3106, 0.0848], ["O", 0.5206, 0.2536, 0.3427], ["O", 0.9766, 0.3951, 0.3074], ["Ti", 0.5597, 0.4102, 0.3323], ["O", 0.4628, 0.4325, 0.4746], ["O", 0.7987, 0.9655, 0.882], ["Ti", 0.7147, 0.3337, 0.5756], ["O", 0.2414, 0.4659, 0.1005], ["O", 0.9135, 0.3176, 0.036], ["O", 0.5071, 0.8527, 0.7195], ["O", 0.012, 0.4039, 0.8403], ["O", 0.4106, 0.0959, 0.4766], ["O", 0.7364, 0.4301, 0.7115], ["O", 0.2384, 0.8996, 0.3718], ["Ti", 0.2899, 0.3421, 0.2068], ["O", 0.4664, 0.7367, 0.1001], ["O", 0.8014, 0.5273, 0.903], ["Ti", 0.0747, 0.3877, 0.0115], ["O", 0.4733, 0.3227, 0.8676], ["O", 0.6988, 0.2818, 0.9668], ["O", 0.0244, 0.041, 0.439], ["Zr", 0.0261, 0.1822, 0.2982], ["O", 0.0999, 0.7553, 0.5576], ["O", 0.5317, 0.5971, 0.7704], ["Zr", 0.9759, 0.1503, 0.5848], ["O", 0.1213, 0.0923, 0.9643]]}, "structure_after_r2scan": {"lattice_angstrom": [[10.737, 0.323, 0.331], [0.323, 11.038, 0.077], [0.331, 0.077, 11.076]], "sites_fractional": [["Ti", 0.1301, 0.9093, 0.5528], ["O", 0.1878, 0.9059, 0.8361], ["Ti", 0.7614, 0.2551, 0.1365], ["O", 0.3544, 0.6395, 0.5628], ["Ti", 0.7189, 0.0536, 0.7675], ["O", 0.0877, 0.2139, 0.7263], ["O", 0.2908, 0.9241, 0.5949], ["Ti", 0.2307, 0.6274, 0.716], ["O", 0.4117, 0.5688, 0.9683], ["O", 0.2228, 0.7226, 0.1657], ["O", 0.8944, 0.6308, 0.7161], ["Ti", 0.3526, 0.4169, 0.9236], ["O", 0.8942, 0.7241, 0.9499], ["O", 0.1301, 0.2739, 0.156], ["O", 0.571, 0.2571, 0.6065], ["Ti", 0.8239, 0.4899, 0.3369], ["Ti", 0.3514, 0.9161, 0.7819], ["Ti", 0.9788, 0.6561, 0.5672], ["Ti", 0.1777, 0.3606, 0.7229], ["Ti", 0.4868, 0.7053, 0.9023], ["O", 0.8216, 0.1847, 0.7417], ["O", 0.9099, 0.5205, 0.4825], ["O", 0.1265, 0.6016, 0.4338], ["O", 0.4488, 0.4286, 0.2019], ["O", 0.8841, 0.7765, 0.508], ["O", 0.0721, 0.2725, 0.4793], ["O", 0.3004, 0.2806, 0.6196], ["O", 0.0043, 0.506, 0.0407], ["O", 0.4245, 0.8684, 0.9263], ["Ti", 0.8516, 0.8049, 0.272], ["O", 0.524, 0.8223, 0.4851], ["Zr", 0.8173, 0.3423, 0.8547], ["Ti", 0.7674, 0.8408, 0.9772], ["Ti", 0.2427, 0.1075, 0.1024], ["O", 0.0131, 0.8379, 0.2863], ["O", 0.3143, 0.0796, 0.7847], ["O", 0.8322, 0.8627, 0.127], ["Ti", 0.3029, 0.5575, 0.4312], ["Ti", 0.9612, 0.585, 0.8952], ["O", 0.3501, 0.7229, 0.7736], ["Ti", 0.1685, 0.8738, 0.239], ["O", 0.4313, 0.0755, 0.0747], ["O", 0.5759, 0.0964, 0.8539], ["Ti", 0.3499, 0.6172, 0.1421], ["O", 0.1234, 0.0536, 0.2286], ["O", 0.8309, 0.2479, 0.504], ["O", 0.8594, 0.1674, 0.237], ["O", 0.4601, 0.947, 0.2711], ["Ti", 0.7128, 0.8462, 0.5253], ["Ti", 0.4953, 0.7155, 0.6347], ["O", 0.227, 0.4162, 0.3446], ["O", 0.7276, 0.9775, 0.6199], ["O", 0.8199, 0.638, 0.2767], ["O", 0.3056, 0.479, 0.7624], ["O", 0.7212, 0.3959, 0.2238], ["Ti", 0.0687, 0.4373, 0.4333], ["O", 0.6072, 0.1748, 0.1482], ["O", 0.0492, 0.9992, 0.6776], ["O", 0.1993, 0.3401, 0.8958], ["Ti", 0.5286, 0.2027, 0.9778], ["Ti", 0.3983, 0.927, 0.4408], ["O", 0.7333, 0.8905, 0.3685], ["O", 0.3271, 0.1872, 0.2561], ["O", 0.6766, 0.6958, 0.6075], ["O", 0.6753, 0.4576, 0.4394], ["O", 0.62, 0.9128, 0.0531], ["O", 0.122, 0.483, 0.621], ["O", 0.6611, 0.7314, 0.8875], ["Ti", 0.4347, 0.2531, 0.5209], ["O", 0.3839, 0.6266, 0.3111], ["Ti", 0.1493, 0.0669, 0.8203], ["Ti", 0.7205, 0.6045, 0.7644], ["O", 0.2707, 0.9373, 0.1084], ["Ti", 0.4624, 0.8985, 0.0939], ["O", 0.1147, 0.6311, 0.8358], ["Ti", 0.4808, 0.116, 0.2589], ["O", 0.3599, 0.2769, 0.0431], ["O", 0.5514, 0.2431, 0.3581], ["O", 0.9704, 0.3917, 0.3044], ["Ti", 0.553, 0.4005, 0.3214], ["O", 0.4299, 0.4185, 0.4553], ["O", 0.8066, 0.959, 0.8673], ["Ti", 0.7068, 0.3448, 0.5654], ["O", 0.2469, 0.4823, 0.0906], ["O", 0.9035, 0.2837, 0.0219], ["O", 0.5106, 0.8572, 0.7073], ["O", 0.9919, 0.4047, 0.8363], ["O", 0.429, 0.0866, 0.4544], ["O", 0.7429, 0.43, 0.6982], ["O", 0.2372, 0.8805, 0.3888], ["Ti", 0.2852, 0.356, 0.1903], ["O", 0.4748, 0.7248, 0.0915], ["O", 0.7804, 0.5196, 0.8991], ["Ti", 0.0572, 0.3561, 0.009], ["O", 0.4907, 0.3333, 0.871], ["O", 0.6887, 0.2733, 0.9752], ["O", 0.0294, 0.0469, 0.4572], ["Zr", 0.0174, 0.1845, 0.3136], ["O", 0.1131, 0.7521, 0.6127], ["O", 0.5457, 0.5992, 0.7616], ["Zr", 0.9749, 0.1578, 0.5991], ["O", 0.1381, 0.1181, 0.9773]]}, "run_times": ["r²SCAN and HSE06 on the channel's crystal in our DFT code (8 atoms): 8 s on 16 vCPUs (Intel Xeon).", "melt and quench of the insulator on the channel with PET-MAD, 10 runs (276 atoms): 709 to 1,585 s each on 16 vCPUs (AMD EPYC, Intel Xeon).", "r²SCAN relaxation of the stack in our DFT code, 10 runs (372 atoms): 201 to 613 s each on 16 vCPUs (AMD EPYC, Intel Xeon).", "melt, quench and vibrations of the glass with PET-MAD, on its energy's gradient, 6 runs (102 atoms): 3,658 to 3,861 s each on 4 vCPUs (AMD EPYC).", "r²SCAN relaxation of the glass in our DFT code, 6 runs (102 atoms): 208 to 464 s each on 16 vCPUs (AMD EPYC, Intel Xeon).", "levels of the glass in our DFT code, once with HSE06 and twice with dielectric-dependent PBE0, 6 runs (102 atoms): 257 to 1,268 s each on 16 vCPUs (AMD EPYC, Intel Xeon)."]}